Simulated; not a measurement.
{"formula": "Co2Mn3Sn(PO4)6", "space_group": "P1", "property": "refractive index and optical absorption", "method": {"name": "r²SCAN+U by independent particles, moved to HSE06's gap, without excitons, local fields, phonons or spin–orbit coupling", "program": "dft", "known_error": "We have no test on magnets, and in our tests on 54 other crystals with direct gaps over 1.2 eV, it missed the refractive index measured below the gap by 3% on average."}, "notes": ["The onsets share the error of HSE06's gap. In our tests on 44 magnetic insulators of 3d metals, HSE06 missed the measured gap, mostly an edge of absorption, by 0.7 eV on average, and was usually too wide.", "Coordinates of k are in the reciprocal axes of the conventional cell.", "The remaining notes are on the crystal's structure and ground state.", "In our tests on oxides, the gap in r²SCAN with a U missed measured ones by 0.5 eV on average, and was about as often too wide as too narrow.", "r²SCAN+U can choose the wrong magnetic order, or give one to a crystal that really has none.", "With a U, an order of the d orbitals can distort a crystal far more than it really does."], "caution": "Some of these results are doubtful; see the notes after them.", "values": {"refractive_index_at_long_wavelengths": 1.81, "electronic_permittivity": 3.28, "refractive_index_at_589_nm": 1.88, "refractive_index_at_589_nm_by_polarisation": {"nearly perpendicular to the ab plane": 1.84, "at 48° from a": 1.88, "at 18° from b": 1.9}, "birefringence_at_long_wavelengths": 0.052, "birefringence_at_589_nm": 0.056, "abbe_number": null, "onset_of_direct_absorption_at_1_per_μm_eV": 2.8, "onset_above_band_gap_eV": 0.85, "onset_of_direct_absorption_at_10_per_μm_eV": 3.16, "direct_absorption_at_589_nm_per_μm": 0, "efficiency_of_an_ideal_solar_cell_0.5_μm_thick_by_direct_absorption_percent": 4.5}, "structure": {"cell": {"a": 8.391, "b": 8.396, "c": 8.548, "alpha": 90.92, "beta": 119.13, "gamma": 119.18}, "sites": [["Co", "1a", 0, 0, 0], ["Co", "1a", 0.0153, 0.5037, 0.5095], ["Mn", "1a", 0.2862, 0.3552, 0.6467], ["Mn", "1a", 0.2919, 0.8659, 0.1449], ["Mn", "1a", 0.7195, 0.1485, 0.8622], ["Sn", "1a", 0.7186, 0.6466, 0.362], ["P", "1a", 0.1968, 0.4628, 0.2438], ["P", "1a", 0.2207, 0.964, 0.4664], ["P", "1a", 0.5039, 0.7581, 0.9562], ["P", "1a", 0.506, 0.2521, 0.0488], ["P", "1a", 0.7843, 0.5401, 0.7516], ["P", "1a", 0.8034, 0.0559, 0.5568], ["O", "1a", 0.0195, 0.2606, 0.0817], ["O", "1a", 0.044, 0.7606, 0.4507], ["O", "1a", 0.1589, 0.4491, 0.4014], ["O", "1a", 0.1764, 0.1102, 0.5006], ["O", "1a", 0.1828, 0.6229, 0.1764], ["O", "1a", 0.1873, 0.9485, 0.2711], ["O", "1a", 0.3227, 0.0875, 0.0648], ["O", "1a", 0.333, 0.5944, 0.7636], ["O", "1a", 0.3781, 0.8168, 0.9918], ["O", "1a", 0.3965, 0.3268, 0.9068], ["O", "1a", 0.414, 0.4876, 0.3032], ["O", "1a", 0.443, 0.0069, 0.6284], ["O", "1a", 0.5509, 0.4839, 0.6639], ["O", "1a", 0.5904, 0.0184, 0.399], ["O", "1a", 0.6253, 0.1854, 0.0064], ["O", "1a", 0.6391, 0.7092, 0.1199], ["O", "1a", 0.6861, 0.9238, 0.9382], ["O", "1a", 0.6931, 0.4102, 0.25], ["O", "1a", 0.8172, 0.3852, 0.8237], ["O", "1a", 0.8333, 0.5542, 0.5952], ["O", "1a", 0.835, 0.0731, 0.7538], ["O", "1a", 0.835, 0.8943, 0.5336], ["O", "1a", 0.9448, 0.7382, 0.9057], ["O", "1a", 0.9907, 0.2525, 0.5787]], "relaxed_in": "r²SCAN+U (U = 2.3 eV on Co and 1.7 eV on Mn)", "starting_structure": "a calculated one from the Alexandria database"}, "ground_state": {"method": "r²SCAN+U", "program": "dft", "energy_above_hull_meV_per_atom": 41, "magnetic_order": "ferrimagnetic", "kind_of_order_is_decided_in_this_method": false}, "notes_on_the_results": {"notes": ["Every transition is moved up by 1.55 eV, which makes the least direct gap 2.75 eV, as in HSE06. The band gap in HSE06 is 1.95 eV, and without a phonon or the flip of a spin nothing is absorbed between the two.", "The transition across r²SCAN+U's least direct gap, at the zone-boundary point k = (−0.5, 0.5, 0.5), is forbidden or nearly so: its Kane energy 2|p|²/m is under 0.01 eV. No transition at that point up to 3.0 eV higher has a mean Kane energy of 1 eV.", "Some polarisation reaches 1 per μm at 2.78 eV, and at 3.02 eV all of them do, a spread of 0.24 eV. The first polarisation lies at 50° from b and the last at 33° from a, 84° apart.", "Up to 10 eV, the mean ε₂, smoothed by 0.1 eV, has peaks of 1.0 at 3.2 eV, 1.8 at 5.2 eV and 1.9 at 6.9 eV.", "The mean index rises by 0.0708 from 656 to 486 nm, for an Abbe number of 12.4, which doesn't count, since with the flip of a spin the crystal could absorb some of that light across its band gap.", "Sunlight (AM1.5G) offers 15.8 mA/cm² above the band gap of 1.95 eV, of which a film 500 nm thick on a mirror, with no reflection at its front, absorbs 3.0 by direct transitions. With only the radiative loss of a perfect absorber with that gap, a film's efficiency would be 4.5%. That is as uncertain as the absorption near the edge.", "The shift exceeds the gap that it corrects, so the strength of the absorption near the edge is uncertain. Where that absorption is strong, the index is uncertain too, even at long wavelengths. In a magnet one shift for all transitions is crude, and those within an ion's own shell, which colour many such crystals, are missing.", "The remaining notes are on the crystal's structure and ground state.", "The crystal's relaxation began in space group R3 with 36 atoms in the primitive cell, and didn't keep that symmetry.", "The magnetic order is undecided, since the lowest states are too close to rank with confidence."]}, "run_times": {"this_property": ["HSE06 single point with band energies (36 atoms, 3×3×3 k-mesh, bands at 7 k-points, spin-polarised): 2.8 min on 32 vCPUs (AMD EPYC).", "r²SCAN+U single point with independent-particle optics (36 atoms, 90 k-points, 45-point k-mesh for the optics, 262 bands, k·p interpolation between the k-points, spin-polarised): 4.3 min on 16 vCPUs (AMD EPYC).", "r²SCAN+U single point with independent-particle optics (36 atoms, 90 k-points, 1 k-point for the optics, 70 empty bands, spin-polarised): 7.7 min on 16 vCPUs (AMD EPYC).", "Together these used 4.7 vCPU-hours."]}}